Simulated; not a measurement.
{"formula": "ZrPd3Au4", "space_group": "Immm", "property": "electric field gradients and quadrupole couplings", "method": {"name": "r²SCAN", "program": "our DFT code", "known_error": "These runs use's own PAW data, which differ from the ground state's."}, "notes": ["The gradients are for atoms at rest. Vzz is the tensor's principal value of largest size. A coupling is the size of eQVzz/h, for the isotope's tabulated quadrupole moment Q (Stone, IAEA, INDC(NDS)-0833, 2021). A site's number counts its element's sites in the structure's order.", "Spin–orbit coupling is left out, which can move the gradients at and beside Au. In our tests it moved some heavy elements' by next to nothing, and Bi's in Bi₂Se₃ by over half."], "caution": "Some of these results are doubtful; see the notes after them.", "structure": {"cell": {"a": 3.934, "b": 4.098, "c": 16.698}, "sites": [["Zr", "2a", 0, 0, 0], ["Pd", "2c", 0.5, 0.5, 0], ["Pd", "4j", 0.5, 0, 0.1197], ["Au", "4i", 0, 0, 0.2547], ["Au", "4j", 0.5, 0, 0.3782]], "relaxed_in": "r²SCAN", "starting_structure": "a calculated one from the Open Quantum Materials Database"}, "values": {"sites": {"Zr": {"Vzz_1e21_V_per_m2": -2.19, "asymmetry": 0.85, "isotope": "91Zr", "quadrupole_coupling_size_MHz": 9.3, "highest_NQR_line_MHz": 2.52}, "Pd1": {"Vzz_1e21_V_per_m2": -12.1, "asymmetry": 0.08, "isotope": "105Pd", "quadrupole_coupling_size_MHz": 193, "highest_NQR_line_MHz": 58.0}, "Pd2": {"Vzz_1e21_V_per_m2": -5.87, "asymmetry": 0.33, "isotope": "105Pd", "quadrupole_coupling_size_MHz": 93.7, "highest_NQR_line_MHz": 27.5}, "Au1": {"Vzz_1e21_V_per_m2": 0.97, "asymmetry": 0.16, "Vzz_axis": "along c", "isotope": "197Au", "quadrupole_coupling_size_MHz": 12.8, "highest_NQR_line_MHz": 6.42}, "Au2": {"Vzz_1e21_V_per_m2": -11.1, "asymmetry": 0.14, "Vzz_axis": "along a", "isotope": "197Au", "quadrupole_coupling_size_MHz": 147, "highest_NQR_line_MHz": 73.8}}}, "ground_state": {"method": "r²SCAN", "program": "our DFT code", "energy_above_hull_meV_per_atom": 0, "magnetic_order": "none"}, "notes_on_the_results": {"notes": ["By Löwdin's projections in our DFT code, Au1's d orbitals hold 9.77 electrons, and dxy + dx²−y² − (dxz + dyz)/2 − dz² is −0.01, with z along the axis of Vzz; Au2's d orbitals hold 9.66 electrons, and dxy + dx²−y² − (dxz + dyz)/2 − dz² is −0.03, with z along the axis of Vzz. These counts move charge from anions to cations, so they compare only between sites with like neighbours, and to about 0.03 electron. A positive imbalance makes Vzz more positive, but uneven p orbitals, which aren't counted, often outweigh it.", "The gradient at Pd1 and Pd2 is what is left of large parts that cancel. In our repeats of gradients over 0.3 × 10²¹ V/m² that passed our other checks, our DFT code's and VASP's sizes differed by over a quarter at 3 of 36 sites of Pd.", "The gradient at Au1 and Au2 is less sure than the known error says. Those of linear gold(I) were 11 to 38% too small, and those of square-planar gold(III) up to 1.9 mm/s off, most of all where the measured one is near zero.", "At Zr, Pd1 and Pd2, a coarser mesh of k-points may change the gradient by up to a quarter, or by 0.04 × 10²¹ V/m² where it is small.", "Where the asymmetry is near 1, Vzz's sign and axis say little."]}, "run_times": {"this_property": ["Our DFT code, r²SCAN single point with electric field gradients (8 atoms, 3,087 k-points): 97 s on 4 vCPUs (Intel Xeon).", "Our DFT code, r²SCAN single point with electric field gradients on a coarser k-mesh as a check (8 atoms, 1,600 k-points): 1.8 min on 4 vCPUs (Intel Xeon).", "Our DFT code, r²SCAN single point (8 atoms, 675 k-points): 33 s on 4 vCPUs (AMD EPYC).", "Together these used 16 vCPU-minutes."]}}